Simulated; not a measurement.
{"formula": "MgNiBi", "space_group": "F-43m", "property": "surface energy and work function", "of": {"face": "(1 1 0)", "termination": "MgNiBi, with MgNiBi at 2.19 Å beneath it as cut"}, "method": {"name": "r²SCAN on a slab", "program": "dft", "known_error": "In our r²SCAN tests, work functions were 0.2 eV too low on average and up to 0.7 (37 faces of 16 crystals), and five elements' mean surface energies within 21% of measurement; compounds' are untested."}, "notes": ["The slab has no spin, so any moment that Ni would take up at the face is left out.", "The surface stress is rough: in our test on one face of a metal, it went from 0.8 to 1.9 N/m with the mesh and the thickness.", "The cut breaks 14.7 Mg–Bi (3.10 Å), 7.4 Mg–Ni (2.68 Å) and 7.4 Ni–Bi (2.68 Å) bonds per nm², for the two new faces together.", "The slab is bare and stoichiometric. A learned potential (PET-OMat) chose its cut and starting positions, from which r²SCAN relaxed it. A reconstruction may have been missed, and no other thickness was tried.", "The values leave out spin–orbit coupling."], "structure": {"cell": {"a": 6.2}, "sites": [["Mg", "4a", 0, 0, 0], ["Ni", "4c", 0.25, 0.25, 0.25], ["Bi", "4b", 0.5, 0.5, 0.5]], "relaxed_in": "r²SCAN", "starting_structure": "a calculated one from the Materials Project", "slab": {"atoms": 21, "thickness_A": 15.3, "surface_cell": {"a": 4.38, "b": 6.2, "gamma": 90.0}}}, "values": {"surface_energy_J_per_m2": 0.93, "work_function_eV": 4.21, "tensile_surface_stress_averaged_over_directions_N_per_m": 0.9, "outer_atoms_move_out_from_slab_middle_A": {"Mg": -0.08, "Bi": 0.1, "Ni": -0.17}}, "ground_state": {"method": "r²SCAN", "program": "dft", "energy_above_hull_meV_per_atom": 0, "magnetic_order": "none"}, "run_times": {"this_property": ["The learned potential PET-OMat, first guess at the structure, which DFT may not use (3 atoms): 10 s on 4 vCPUs (AMD EPYC).", "The learned potential PET-OMat, screening and relaxations of candidate slabs, 3 runs (at most 112 atoms): from 25 s (1 face) to 81 s (7 faces) on 16 vCPUs, summing to 2.2 min.", "r²SCAN relaxation in a fixed cell (12 atoms, 81 k-points, cell with vacuum, 4 steps): 1.7 min on 4 vCPUs (AMD EPYC 7R43).", "r²SCAN relaxation in a fixed cell, 3 runs (cell with vacuum): from 18 s (15 atoms, 81 k-points, 3 steps) to 47 s (21 atoms, 54 k-points, 4 steps) on 16 vCPUs (AMD EPYC), summing to 97 s.", "r²SCAN single point, 5 runs: from 38 s (12 atoms, 169 k-points, cell with vacuum) to 1.8 min (3 atoms, 3,510 k-points) on 4 vCPUs, summing to 5.3 min.", "r²SCAN single point, 3 runs (cell with vacuum): from 23 s (15 atoms, 169 k-points) to 49 s (21 atoms, 117 k-points) on 16 vCPUs (AMD EPYC), summing to 1.9 min.", "Together these used 2.0 vCPU-hours.", "These runs were for 4 cuts of its faces together."]}}